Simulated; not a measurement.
{"formula": "Ta2Nb3Fe", "space_group": "Cmmm", "property": "plasma frequency and Fermi velocity", "method": {"name": "r²SCAN", "program": "The DFT code and BoltzTraP2 26.3.1", "known_error": "In our tests on 28 metals, its plasma frequencies missed the measured ones by 13% in the median and were mostly too high, most of all in the magnets Fe and FeSn, at 1.7 and 2.6 times the measured."}, "notes": ["BoltzTraP2 interpolated the bands from 3164 irreducible k-points. The sums over the Fermi surface are at 300 K, without spin–orbit coupling. The plasma frequency is Drude's, unscreened. All electrons are taken to have one mean free path λ, which isn't calculated. Correlations that make electrons heavier are left out.", "These are the figures of the magnetic order that is given, and can change much with that order.", "The remaining notes are on the crystal's structure and ground state.", "r²SCAN puts the magnetic metals Cr, Fe and Co too low in energy beside many of their compounds, so one that has been made can seem unstable, most of all where that element is among its competing phases.", "r²SCAN can give a metal moments that are too large, or that the real one lacks, and can choose the wrong order."], "values": {"plasma_frequency_eV": 5.37, "rms_fermi_velocity_1e5_m_per_s": 4.66, "resistivity_times_mean_free_path_1e-16_ohm_m2": 8.56, "lowest_plasma_frequency_eV": 4.19, "highest_plasma_frequency_eV": 6.43, "resistivity_times_mean_free_path_along_best_axis_1e-16_ohm_m2": 6.15, "resistivity_times_mean_free_path_along_worst_axis_1e-16_ohm_m2": 13.9}, "structure": {"cell": {"a": 4.666, "b": 13.311, "c": 3.256}, "sites": [["Ta", "4i", 0, 0.3397, 0], ["Nb", "2a", 0, 0, 0], ["Nb", "4j", 0, 0.1641, 0.5], ["Fe", "2c", 0.5, 0, 0.5]], "relaxed_in": "r²SCAN", "starting_structure": "a calculated one from the Alexandria database"}, "ground_state": {"method": "r²SCAN", "program": "dft", "energy_above_hull_meV_per_atom": 74, "magnetic_order": "antiferromagnetic"}, "notes_on_the_results": {"notes": ["The plasma frequency is 6.43 eV along c, 5.27 along a and 4.19 along b, with a root mean square of 5.37. On their own k-mesh, these sums have 0.86 states per eV and atom at the Fermi level.", "The resistivity times λ is 6.15 × 10⁻¹⁶ Ω m² along c, 8.61 along a and 13.9 along b, with a harmonic mean of 8.56."]}, "run_times": {"this_property": ["r²SCAN single point with band energies, 16 runs (12 atoms, 468 k-points, spin-polarised): from 23 s (bands at 198 k-points) to 2.0 min (bands at 320 k-points) on 16 vCPUs, summing to 13 min.", "BoltzTraP2, band interpolation and Boltzmann transport, 4 runs (12 atoms, 26 bands): from 9 s (78 irreducible k-points) to 24 s (1,176 irreducible k-points) on 4 vCPUs (AMD EPYC), summing to 62 s.", "BoltzTraP2, band interpolation and Boltzmann transport (12 atoms, 26 bands, 3,164 irreducible k-points): 57 s on 32 vCPUs (AMD EPYC).", "Together these used 4.2 vCPU-hours."]}}